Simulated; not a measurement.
{"subject": "Segregation of Sb in place of Si to the coincidence interface of Si-terminated CoSi2(111) with β-Si3N4(0001)", "series": ["Guests in place of Si at the coincidence interface of Si-terminated CoSi2(111) with β-Si3N4(0001), in which the guest changes", "Sb in place of Si at the interfaces of CoSi2 (fluorite), in which the other material or the faces that meet changes"], "method": "Plane-wave PAW r²SCAN, at a cutoff of 510 eV, with no spin–orbit coupling, zero-point energy or entropy. The periodic cell has 116 sites and one guest for every 0.49 nm² of the interface, 7.5 Å from its images. Its size is fixed, and its second interface, whose atoms are held, is 15.3 Å away across the CoSi2. The learned potential PET-MAD proposed forms at the interface from 36 starts. r²SCAN relaxed 4 of those forms, mostly the likeliest to be lowest. The perfect crystal, in a cell of 96 sites, was searched likewise. Throughout, the perfect crystal included, the guest replaces one Si atom. It may prefer another sort of site, which isn't compared here. A guest beside a vacancy wasn't tried, and a large one may lie lower there. Nor was it tried on the sites of the Si3N4 or inside that, where it may lie lower. Relaxations ran to 0.015 eV/Å, looser than the program's default, on 6 k-points with a Gaussian smearing of 0.25 eV. Each energy is a single point on 42 k-points, at a smearing of 0.15 eV, with a search for lower electronic states, extrapolated to no smearing. In those the program solves a few k-points and interpolates to the rest, which isn't its default, and the search's trials take a coarser mesh. The other cells' meshes are about as dense. The other methods are such single points on r²SCAN's lowest structures, scaled to their own volume of CoSi2: PBEsol (480 eV, lengths × 0.9993) and RPBE (480 eV, lengths × 1.0144). Neighbours are an element's atoms up to 1.25 times as far as its nearest. A segregation energy is a form's energy less that of the guest's lowest form in the perfect crystal, so a negative one means that the interface binds it. Whether the guest would dissolve or precipitate isn't tested.", "known_errors": "In our tests on 6 cases at interfaces, twice the area moved the lowest segregation energy by 0.04 eV on average (8% of the mean size, and at most 0.11 eV), and the change in the work of separation by 0.07 eV on average (8% of the mean size, and at most 0.18 eV). Harder searches on other potentials found a form over 0.05 eV lower, in the bulk or at the interface, in none of 20 random cases, and on the faces in 4 of 20. None of those tests had a compound wire or SiO2. ", "lab_check": "Too few measurements could be compared to pass or fail our segregation energies at interfaces. Against the only one, a loosely measured enthalpy at Al's interface with Al₂O₃, r²SCAN bound the guest too weakly, by 57% of the measured size.", "clean_interface": {"method": "r²SCAN", "surface_cells_of_wire_and_partner": [4, 1], "angle_between_their_shortest_lattice_vectors_deg": 0.0, "wire_strain_percent": 0, "partner_principal_strains_percent": [-1.2, -1.2], "wire_thickness_A": 15.3, "partner_thickness_A": 11.9, "wire_atoms_in_a_full_layer": 12, "wire_atoms_added_at_the_interface": 0, "wires_outer_layers": [{"atoms": 12, "spacing_from_the_partners_first_layer_A": 2.38}], "pairs_across_the_interface": {"Co-N": {"shortest_A": 2.93}, "Co-Si": {"shortest_A": 2.3, "within_2.84_A": {"pairs_per_nm2": 6.1, "mean_A": 2.3}}, "Si-N": {"shortest_A": 1.77, "within_2.18_A": {"pairs_per_nm2": 8.2, "mean_A": 1.8}}, "Si-Si": {"shortest_A": 2.6, "within_2.66_A": {"pairs_per_nm2": 6.1, "mean_A": 2.6}}}, "a_layer_of_the_wire": "It has 3 planes, over which its values are means. The outermost plane is 1.64 Å from the partner's first layer.", "work_of_separation_J_m2": 3.08, "work_of_parting_one_layer_within_the_wire_J_m2": 3.13, "found_by": "learned potentials' searches over translations and the number of the wire's formula units, with the lowest forms relaxed in r²SCAN. The orientation and termination were chosen, and the interface was kept sharp."}, "doubts": ["Some of these results are doubtful; see the notes after them."], "in_the_perfect_crystal": [{"form": "in place of Si", "r²SCAN": {"site_without_the_guest": {"neighbours": "4 Co at a mean 2.30 Å and 6 Si at a mean 2.66 Å", "Voronoi_volume_A3": 13.5}, "guest_to_neighbours_A": {"Co": [2.4, 2.4, 2.4, 2.4], "Si": [2.75, 2.75, 2.75, 2.75, 2.75, 2.75]}, "guest_Voronoi_volume_A3": 15.0, "largest_move_of_the_host_A": 0.1, "guest_Bader_charge_e": 0.32}}], "at_the_interface": [{"form": "in place of Si, 2.2 Å from the plane (the roomiest site)", "such_places_per_nm2": 2.04, "r²SCAN": {"site_without_the_guest": {"neighbours": "4 Co at a mean 2.31 Å and 6 Si at a mean 2.66 Å", "Voronoi_volume_A3": 13.6}, "guest_to_neighbours_A": {"Co": [2.37, 2.37, 2.37, 2.46], "Si": [2.78, 2.78, 2.78, 2.85, 2.85, 2.85]}, "guest_Voronoi_volume_A3": 15.5, "largest_move_of_the_host_A": 0.22, "guest_Bader_charge_e": 0.3, "segregation_energy_eV": -0.22}}, {"form": "in place of Si, 0.7 Å from the plane", "such_places_per_nm2": 6.13, "r²SCAN": {"site_without_the_guest": {"neighbours": "1 N at a mean 1.77 Å and 3 Co at a mean 2.32 Å", "Voronoi_volume_A3": 13.2}, "guest_to_neighbours_A": {"N": [2.02], "Co": [2.38, 2.4, 2.52], "Si": [2.64, 2.86, 2.88, 2.93, 2.98, 3.14]}, "guest_Voronoi_volume_A3": 15.5, "largest_move_of_the_host_A": 0.23, "guest_Bader_charge_e": 0.75, "segregation_energy_eV": 0.03}}, {"form": "in place of Si, 2.3 Å from the plane", "such_places_per_nm2": 6.13, "r²SCAN": {"site_without_the_guest": {"neighbours": "4 Co at a mean 2.31 Å and 6 Si at a mean 2.65 Å", "Voronoi_volume_A3": 13.2}, "guest_to_neighbours_A": {"Co": [2.37, 2.41, 2.44, 2.65], "Si": [2.56, 2.72, 2.73, 2.73, 2.9, 2.93]}, "guest_Voronoi_volume_A3": 15.3, "largest_move_of_the_host_A": 0.39, "guest_Bader_charge_e": 0.24, "segregation_energy_eV": 0.23}}, {"form": "in place of Si, 1.1 Å from the plane (the tightest site)", "such_places_per_nm2": 2.04, "r²SCAN": {"site_without_the_guest": {"neighbours": "1 N at a mean 1.86 Å, 3 Co at a mean 2.24 Å and 6 Si at a mean 2.55 Å", "Voronoi_volume_A3": 11.5}, "guest_to_neighbours_A": {"N": [2.13], "Co": [2.33, 2.33, 2.33], "Si": [2.63, 2.63, 2.63, 2.76, 2.76, 2.76]}, "guest_Voronoi_volume_A3": 13.4, "largest_move_of_the_host_A": 0.21, "guest_Bader_charge_e": 0.58, "segregation_energy_eV": 1.62}}], "lowest_form": {"segregation_energy_eV": {"r²SCAN": -0.22, "PBEsol": -0.22, "RPBE": -0.2}, "agreement": "The methods agree on the sign. In r²SCAN, PBEsol and RPBE the interface binds the guest. They span 0.02 eV, or 9% of the largest."}, "cohesion": {"method": "The cell is parted between its two materials by 13 Å of vacuum, with a dipole correction, and relaxed. The change in the work of separation is the guest's energy on the faces less that in its lowest form at the interface (Rice and Wang's measure), so a positive one strengthens it and a negative one embrittles it. This is ideal brittle parting, with no plasticity, and it matters only as far as the guest gathers there. r²SCAN relaxed 2 of the potential's forms on the faces. The two materials stay joined at the cell's second interface.", "lab_check": "This sort missed its lab check, of the sign of a guest's effect on adhesion. With the guest in the lowest form that counted on either face, r²SCAN (in some cases r²SCAN+rVV10) had the right sign in 12 of 13 cases where it lowers a measured adhesion, and in 6 of 11 where it raises one (3 of 11 before we found values on oxides' faces unsound, and stopped counting them). With the guest kept on the wire's face those were 9 of 13 and 9 of 11. Most of the measurements are loose, and a bare face can be far more reactive than a real one.", "doubts": ["Some of these results are doubtful; see the notes after them."], "with_the_guest_on_the_face_of_the_wire": {"form": "in place of Si, 0.6 Å beyond the outermost plane of the face of CoSi2", "r²SCAN": {"site_without_the_guest": {"neighbours": "3 Co at a mean 2.27 Å and 3 Si at a mean 2.61 Å"}, "guest_off_that_site_A": 0.55, "guest_to_neighbours_A": {"Co": [2.5, 2.5, 2.5], "Si": [2.95, 2.95, 2.96]}, "largest_move_of_the_host_A": 0.08, "guest_Bader_charge_e": 0.25, "change_in_work_function_eV": -0.41, "segregation_energy_eV": -2.41}, "change_in_work_of_separation_eV_per_guest": {"r²SCAN": -2.18, "PBEsol": -2.05, "RPBE": -2.05}, "at_this_coverage": {"r²SCAN": {"J_m2": -0.71, "percent_of_the_clean_work": -23.2}}, "agreement": "The methods agree on the sign. In r²SCAN, PBEsol and RPBE it lowers the work of this parting, which may not be the easiest. They span 0.13 eV, or 6% of the largest."}, "with_the_guest_on_the_face_of_the_other_material": "No form there counted, so there's no value, though that parting may be the easier one.", "notes_on_the_results": {"doubts": ["So its faces are metastable, and the value of a guest that disturbs them is unsure by up to about 0.8 eV."]}}, "structure": {"about": "The lowest form at the interface, relaxed in r²SCAN, in Å, from the guest outwards. The interface is normal to z.", "cell": [[7.517, 0.0, 0.0], [-3.759, 6.51, 0.0], [3.759, -2.17, 27.273]], "atoms": "Sb 0.00 0.00 0.00; Co -2.07 -0.85 0.77; Co 1.78 -1.37 0.77; Co 0.30 2.22 0.77; Co 0.00 0.00 -2.46; Si 0.06 2.22 -1.68; Si -1.95 -1.06 -1.68; Si 1.89 -1.16 -1.68; Si 2.12 1.05 1.58; Si -0.15 -2.36 1.58; Si -1.97 1.31 1.58; Si -1.77 3.09 -0.15; Si 3.57 -0.01 -0.15; Si -1.79 -3.08 -0.15; Si 1.87 1.12 -3.20; Si 0.03 -2.18 -3.20; Si -1.91 1.06 -3.20; N -0.93 -2.16 3.15; N -1.41 1.89 3.15; N 2.35 0.28 3.15; Si -2.28 -1.12 3.03; Si 2.11 -1.42 3.03; Si 0.18 2.54 3.03; Co -3.76 2.17 0.54; Co -1.84 3.21 -2.43; Si 3.76 -2.17 1.19; Co -3.82 -0.02 -2.42; Si -3.76 2.17 -1.72; Si 0.00 0.00 -4.73; N -2.36 -0.23 4.54; N 1.39 -1.93 4.54; N 0.98 2.17 4.54; Si -0.16 -2.64 4.59; Si -2.21 1.47 4.59; Si 2.38 1.18 4.59; N 3.76 -2.17 3.06; Si 3.76 -2.17 -3.22; Co 0.00 -2.17 -5.48; Co -1.88 1.08 -5.49; Co 1.88 1.09 -5.48; Si -1.87 3.25 -4.73; Si -3.76 0.00 -4.73; N -3.76 2.17 4.58; N -0.99 -2.15 6.03; N -1.37 1.94 6.03; N 2.36 0.22 6.03; Si -2.38 -1.15 6.00; Si 2.19 -1.48 6.00; Si 0.20 2.64 6.00; Si -1.88 -1.08 -6.25; Si 0.01 2.17 -6.25; Si 1.88 -1.09 -6.25; Co -5.62 3.31 -2.42; Co 3.76 -2.17 -5.50; N 3.76 -2.17 5.99; Si -3.76 2.17 -6.25; N -2.36 -0.21 7.46; N 1.37 -1.93 7.46; N 1.00 2.16 7.46; Si -0.20 -2.63 7.49; Si -2.18 1.50 7.49; Si 2.39 1.15 7.49; Si -5.63 3.26 -4.73; Si -1.86 1.12 -7.77; Si -0.02 -2.17 -7.77; Si 1.90 1.07 -7.77; N -3.76 2.17 7.49; Co -1.90 -1.05 -8.54; Co 1.87 -1.13 -8.55; Co 0.05 2.18 -8.55; Si 3.76 -2.16 -7.78; Si 0.00 0.00 -9.21; N -0.99 -2.15 8.94; N -1.37 1.94 8.94; N 2.37 0.22 8.94; Si 2.19 -1.49 8.92; Co -3.75 2.17 -8.55; N 3.76 -2.17 8.91; Si -1.87 3.21 -9.31; Si -3.81 0.02 -9.31; Si 5.13 -1.14 8.92; Si 3.96 -3.87 8.92; N -2.35 -0.22 10.38; N 1.38 -1.92 10.38; N 0.99 2.16 10.38; Si -0.18 -2.64 10.40; Si -2.19 1.49 10.40; Si 2.38 1.16 10.40; Si -1.97 -0.93 -10.79; Si 1.80 -1.23 -10.79; Si 0.17 2.18 -10.79; N -3.75 2.17 10.41; Si -5.59 3.29 -9.31; Co 0.00 0.01 -11.47; Si -3.75 2.18 -10.89; N -0.97 -2.17 11.86; N -1.39 1.94 11.86; N 2.37 0.25 11.86; Si 2.22 -1.45 11.81; Co -1.76 3.02 -11.64; Co -4.02 0.02 -11.64; N 3.76 -2.16 11.81; Si 0.20 -2.16 -12.40; Si -1.97 0.92 -12.40; Si 1.78 1.26 -12.40; Si 3.76 -2.16 -12.04; Si 5.15 -1.18 11.81; Si 3.92 -3.86 11.81; Co -5.48 3.48 -11.64; N -2.34 -0.29 13.25; N 1.43 -1.88 13.25; N 0.92 2.18 13.25; Si -0.16 -2.52 13.37; Si -2.11 1.41 13.37; Si 2.28 1.13 13.37; N -3.75 2.18 13.37"}, "notes_on_the_results": {"doubts": ["This cell is only 7.5 Å wide, so its energies depend on the coverage. "]}, "run_times": ["relaxations with the learned potential PET-MAD, which propose the guest's sites, 3 runs (96 to 116 atoms): 59 to 186 s each on 16 vCPUs (AMD EPYC, Intel Xeon).", "r²SCAN relaxation, 12 runs (96 to 116 atoms): 70 to 325 s each on 8 vCPUs (AMD EPYC, Intel Xeon).", "r²SCAN single point, with a search for lower electronic states, in the DFT code, 7 runs (96 to 116 atoms): 396 to 1,240 s each on 8 vCPUs (AMD EPYC, Intel Xeon).", "PBEsol stresses of the perfect crystal, for its lattice, in the DFT code (3 atoms): 6 s on 16 vCPUs (AMD EPYC).", "PBEsol single point, with a search for lower electronic states, in the DFT code, 4 runs (96 to 116 atoms): 275 to 506 s each on 8 vCPUs (AMD EPYC, AMD EPYC 9755, Intel Xeon).", "RPBE stresses of the perfect crystal, for its lattice, in the DFT code (3 atoms): 6 s on 16 vCPUs (AMD EPYC).", "RPBE single point, with a search for lower electronic states, in the DFT code, 4 runs (96 to 116 atoms): 223 to 721 s each on 8 vCPUs (AMD EPYC, Intel Xeon).", "r²SCAN single point, with a search for lower electronic states, in the DFT code (116 atoms): 40 s on one H200.", "r²SCAN single point, with a search for lower electronic states, in the DFT code, 2 runs (116 atoms): 1,003 to 1,012 s each on 16 vCPUs (Intel Xeon).", "PBEsol single point, with a search for lower electronic states, in the DFT code, 2 runs (116 atoms): 20 s each on one H100.", "PBEsol single point, with a search for lower electronic states, in the DFT code (116 atoms): 23 s on one H200.", "RPBE single point, with a search for lower electronic states, in the DFT code, 2 runs (116 atoms): 21 to 24 s each on one H100.", "RPBE single point, with a search for lower electronic states, in the DFT code (116 atoms): 22 s on one H200."]}